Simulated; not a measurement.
{"formula": "Ta2AlC", "space_group": "P6_3/mmc", "property": "the elastic constants, and the bulk, shear and Young's moduli", "method": {"name": "small strains, starting from the crystal as relaxed in r²SCAN+rVV10", "program": "our DFT code", "run_in": "r²SCAN+rVV10", "as_run": ["Our DFT code strained the relaxed crystal, in r²SCAN+rVV10."], "in_general": "The cell is strained slightly along each independent direction, its atoms are relaxed, and the elastic constants are read from the stresses, in the ground state's own method and magnetic order. The moduli are Hill's means for a dense polycrystal at 0 K. They say how a perfect crystal gives at first, and nothing of when it yields or breaks. Our DFT code, VASP or ABINIT gives the forces and stresses, and our own scripts fit the constants to them. Outside our DFT code they also relax the atoms, and they correct VASP's stress for its cutoff."}, "notes": ["Our DFT code strained the relaxed crystal, in r²SCAN+rVV10."], "values": {"bulk_modulus_in_GPa": 212, "shear_modulus_in_GPa": 131, "Young's_modulus_in_GPa": 326}, "structure": {"cell": {"a": 3.068, "c": 13.911}, "sites": [["Ta", "4f", "1/3", "2/3", 0.5905], ["Al", "2c", "1/3", "2/3", 0.25], ["C", "2a", 0, 0, 0]], "relaxed_in": "r²SCAN+rVV10", "starting_structure": "a calculated one from the Materials Project"}, "notes_on_the_results": {"notes": ["Elastic constants in GPa (atoms relaxed under strains of about 2%, x along a and y in the plane of a and b): C₁₁ = 364, C₁₂ = 137, C₁₃ = 137, C₃₃ = 355, C₄₄ = 165.", "A polycrystal, by Hill's mean: bulk modulus 212 GPa, shear modulus 131 GPa, Young's modulus 326 GPa, Poisson's ratio 0.24."]}, "run_times": {"this_calculation": ["Our DFT code, r²SCAN+rVV10 relaxation in a fixed cell for the elastic constants, 4 runs (8 atoms, 2,420 k-points): from 10 s (3 steps) to 70 s (5 steps) on 16 vCPUs (AMD EPYC), summing to 2.4 min."]}}